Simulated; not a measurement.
{"formula": "Y3IrGe3", "space_group": "C2/m", "property": "band gap", "method": {"name": "HSE06, without phonons or spin–orbit coupling", "program": "dft", "known_error": "In our tests HSE06 closed several narrow gaps, of up to 0.3 eV, and an optical one of 0.75 eV. A zero can also be false where the real crystal has a lower symmetry."}, "structure": {"cell": {"a": 10.587, "b": 4.272, "c": 13.98, "beta": 109.78}, "sites": [["Y", "4i", 0.0303, 0, 0.38], ["Y", "4i", 0.1026, 0, 0.9226], ["Y", "4i", 0.2427, 0, 0.2326], ["Ir", "4i", 0.2509, 0, 0.6114], ["Ge", "4i", 0.358, 0, 0.4619], ["Ge", "4i", 0.3817, 0, 0.9258], ["Ge", "4i", 0.4668, 0, 0.7683]], "relaxed_in": "r²SCAN", "starting_structure": "a calculated one from the Alexandria database"}, "values": {"band_gap_eV": 0.0, "band_gap_with_spin_orbit_eV": null}, "ground_state": {"method": "r²SCAN", "program": "dft", "energy_above_hull_meV_per_atom": 12, "band_gap_eV": 0.0, "band_gap_with_spin_orbit_eV": 0.0, "magnetic_order": "none"}, "notes_on_the_results": {"notes": ["HSE06 with spin–orbit coupling wasn't run, since so plain a metal would have no gap with it either."]}, "run_times": {"this_property": ["HSE06 single point with band energies (14 atoms, 64 k-points, bands at 10 k-points): 61 s on 16 vCPUs (AMD EPYC)."]}}